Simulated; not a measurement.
{"formula": "Sc7Ga3N2", "space_group": "Cmmm", "property": "surface energy and work function", "of": {"face": "(1 1 0)", "termination": "half a plane of Ga, with Sc at 0.44 Å and Ga at 0.83 Å beneath it as cut"}, "method": {"name": "r²SCAN on a slab", "program": "dft", "known_error": "In our r²SCAN tests, work functions were 0.2 eV too low on average and up to 0.7 (37 faces of 16 crystals), and five elements' mean surface energies within 21% of measurement; compounds' are untested."}, "notes": ["The surface stress is rough: in our test on one face of a metal, it went from 0.8 to 1.9 N/m with the mesh and the thickness.", "The cut leaves half of one plane on each side, and a face that ends in a whole plane can have very different values.", "The cut breaks 25.0 Sc–Ga (3.04 to 3.12 Å), 18.7 Sc–Sc (3.07 to 3.16 Å), 4.2 Sc–N (2.19 Å) and 2.1 Ga–Ga (3.31 Å) bonds per nm², for the two new faces together.", "The slab is bare and stoichiometric. A learned potential (PET-OMat) chose its cut and starting positions, from which r²SCAN relaxed it. A reconstruction may have been missed, and no other thickness was tried."], "structure": {"cell": {"a": 4.383, "b": 21.988, "c": 4.283}, "sites": [["Sc", "2a", 0, 0, 0], ["Sc", "4i", 0, 0.2011, 0], ["Sc", "4i", 0, 0.3966, 0], ["Sc", "4j", 0, 0.0974, 0.5], ["Ga", "2c", 0.5, 0, 0.5], ["Ga", "4j", 0, 0.3065, 0.5], ["N", "4i", 0, 0.0996, 0]], "relaxed_in": "r²SCAN", "starting_structure": "a guess, made by putting other elements into a known structure and scaling its cell", "slab": {"atoms": 72, "thickness_A": 12.9, "surface_cell": {"a": 8.57, "b": 11.21, "gamma": 90.0}}}, "values": {"surface_energy_J_per_m2": 1.49, "work_function_eV": 3.49, "tensile_surface_stress_averaged_over_directions_N_per_m": 1.5, "outer_atoms_move_out_from_slab_middle_A": {"Ga": -0.27}}, "ground_state": {"method": "r²SCAN", "program": "dft", "energy_above_hull_meV_per_atom": 53, "magnetic_order": "none"}, "notes_on_the_results": {"notes": ["Another cut of this face gives 1.6 J/m², as the mean of its two sides.", "Another cut of this face gives 1.5 J/m², as the mean of its two sides."]}, "run_times": {"this_property": ["The learned potential PET-OMat, first guess at the structure, which DFT may not use (12 atoms): 10 s on 4 vCPUs (Intel Xeon).", "The learned potential PET-OMat, screening and relaxations of candidate slabs, 3 runs (at most 112 atoms): from 25 s (1 face) to 3.0 min (15 faces) on 16 vCPUs (AMD EPYC), summing to 4.4 min.", "r²SCAN relaxation in a fixed cell, 5 runs (cell with vacuum): from 30 s (12 atoms, 81 k-points, 4 steps) to 46 min (72 atoms, 20 k-points, 7 steps) on 16 vCPUs (Intel Xeon), summing to 93 min.", "r²SCAN single point (12 atoms, 169 k-points, cell with vacuum): 51 s on 4 vCPUs (Intel Xeon).", "r²SCAN single point, 8 runs: from 22 s (12 atoms, 1,014 k-points) to 13 min (72 atoms, 35 k-points, cell with vacuum) on 16 vCPUs, summing to 25 min.", "Together these used 33 vCPU-hours.", "These runs were for 5 cuts of its faces together."]}}